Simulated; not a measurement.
{"series": "Ions by the loss of hmds from Ga(hmds)X2, in the gas", "what_changes": "the ligand X", "about": "These values are gathered from the members' own records, and the series may have further members that aren't given here. A pair of members is compared in the methods that have both. The methods disagree on it if two put it in opposite orders, each by more than any stated margin, and it's otherwise too close to tell if one is within that margin. Signs are counted likewise. A percentage is null where the mean size is within the margin. Agreement between methods doesn't show that they're right.", "quantities": [{"quantity": "the threshold at 0 K of dissociative attachment, with the electron on what is lost, in eV", "methods_and_checks": ["A threshold is the least energy that an electron has to bring for the parts at rest, with no barrier or resonance calculated, and a negative one means that the step gives out energy. Single points in PySCF, in a triple-zeta basis with diffuse functions (quadruple zeta for CCSD(T)), on ωB97X-D3(BJ) structures, with a shared spin–orbit shift and, unless the value is vertical, zero-point energy. A member may never have been made. Each ion has the lowest form that any start reached. Other isomers weren't searched for, and may lie lower. Thresholds of attachment aren't checked against measurements."], "members": [{"member": "e⁻ + GaH2(hmds) → GaH2 + hmds⁻ (X = H)", "ωB97M-V": 1.5, "PBE0-D3(BJ)": 1.53, "r²SCAN-D4": 1.42, "B2GP-PLYP-D3(BJ)": 1.66}, {"member": "e⁻ + GaMe2(hmds) → GaMe2 + hmds⁻ (X = Me)", "ωB97M-V": 1.54, "PBE0-D3(BJ)": 1.57, "r²SCAN-D4": 1.45, "B2GP-PLYP-D3(BJ)": 1.68}, {"member": "e⁻ + GaCl2(hmds) → GaCl2 + hmds⁻ (X = Cl)", "ωB97M-V": 1.34, "PBE0-D3(BJ)": 1.38, "r²SCAN-D4": 1.25, "B2GP-PLYP-D3(BJ)": 1.5}], "agreement": {"margin": 0.05, "all methods": {"on_each_member's_sign": {"agree": 3, "disagree": 0}, "on_each_pair's_order": {"agree": 2, "disagree": 0, "too_close_to_tell": 1}}, "PBE0-D3(BJ) against ωB97M-V": {"on_each_member's_sign": {"agree": 3, "disagree": 0}, "on_each_pair's_order": {"agree": 2, "disagree": 0, "too_close_to_tell": 1}, "mean_difference": 0.0333, "mean_absolute_difference_as_percent_of_the_mean_size": 2.3, "mean_absolute_difference_in_changes_between_members_as_percent_of_their_mean_size": 5.0}, "r²SCAN-D4 against ωB97M-V": {"on_each_member's_sign": {"agree": 3, "disagree": 0}, "on_each_pair's_order": {"agree": 2, "disagree": 0, "too_close_to_tell": 1}, "mean_difference": -0.0867, "mean_absolute_difference_as_percent_of_the_mean_size": 5.9, "mean_absolute_difference_in_changes_between_members_as_percent_of_their_mean_size": 5.0}, "B2GP-PLYP-D3(BJ) against ωB97M-V": {"on_each_member's_sign": {"agree": 3, "disagree": 0}, "on_each_pair's_order": {"agree": 2, "disagree": 0, "too_close_to_tell": 1}, "mean_difference": 0.153, "mean_absolute_difference_as_percent_of_the_mean_size": 10.5, "mean_absolute_difference_in_changes_between_members_as_percent_of_their_mean_size": 10.0}}}, {"quantity": "the threshold at 0 K of dissociative ionisation, in eV", "methods_and_checks": ["A threshold is the least energy that an electron has to bring for the parts at rest, with no barrier or resonance calculated, and a negative one means that the step gives out energy. Single points in PySCF, in a triple-zeta basis with diffuse functions (quadruple zeta for CCSD(T)), on ωB97X-D3(BJ) structures, with a shared spin–orbit shift and, unless the value is vertical, zero-point energy. A member may never have been made. Each ion has the lowest form that any start reached. Other isomers weren't searched for, and may lie lower. The check that follows covers only the members that are marked as within it. On 16 measured thresholds of dissociative ionisation (of halomethanes, three hydrides and three carbonyls), ωB97M-V is off by a mean of 0.25 eV (2.1%), which passes the limit of 3% that was set beforehand, as do its trends."], "members": [{"member": "e⁻ + GaH2(hmds) → GaH2⁺ + hmds + 2 e⁻ (X = H)", "ωB97M-V": 11.06, "PBE0-D3(BJ)": 11.01, "r²SCAN-D4": 11.03, "B2GP-PLYP-D3(BJ)": 11.23}, {"member": "e⁻ + GaMe2(hmds) → GaMe2⁺ + hmds + 2 e⁻ (X = Me)", "ωB97M-V": 10.03, "PBE0-D3(BJ)": 9.91, "r²SCAN-D4": 9.9, "B2GP-PLYP-D3(BJ)": 10.18}, {"member": "e⁻ + GaCl2(hmds) → GaCl2⁺ + hmds + 2 e⁻ (X = Cl)", "ωB97M-V": 12.07, "PBE0-D3(BJ)": 12.0, "r²SCAN-D4": 11.97, "B2GP-PLYP-D3(BJ)": 12.24}], "agreement": {"margin": 0.05, "all methods": {"on_each_member's_sign": {"agree": 3, "disagree": 0}, "on_each_pair's_order": {"agree": 3, "disagree": 0}}, "PBE0-D3(BJ) against ωB97M-V": {"on_each_member's_sign": {"agree": 3, "disagree": 0}, "on_each_pair's_order": {"agree": 3, "disagree": 0}, "mean_difference": -0.08, "mean_absolute_difference_as_percent_of_the_mean_size": 0.7, "mean_absolute_difference_in_changes_between_members_as_percent_of_their_mean_size": 3.4}, "r²SCAN-D4 against ωB97M-V": {"on_each_member's_sign": {"agree": 3, "disagree": 0}, "on_each_pair's_order": {"agree": 3, "disagree": 0}, "mean_difference": -0.0867, "mean_absolute_difference_as_percent_of_the_mean_size": 0.8, "mean_absolute_difference_in_changes_between_members_as_percent_of_their_mean_size": 4.9}, "B2GP-PLYP-D3(BJ) against ωB97M-V": {"on_each_member's_sign": {"agree": 3, "disagree": 0}, "on_each_pair's_order": {"agree": 3, "disagree": 0}, "mean_difference": 0.163, "mean_absolute_difference_as_percent_of_the_mean_size": 1.5, "mean_absolute_difference_in_changes_between_members_as_percent_of_their_mean_size": 1.0}}}, {"quantity": "the threshold at 0 K of dissociative attachment, with the electron on what remains, in eV", "methods_and_checks": ["A threshold is the least energy that an electron has to bring for the parts at rest, with no barrier or resonance calculated, and a negative one means that the step gives out energy. Single points in PySCF, in a triple-zeta basis with diffuse functions (quadruple zeta for CCSD(T)), on ωB97X-D3(BJ) structures, with a shared spin–orbit shift and, unless the value is vertical, zero-point energy. A member may never have been made. Each ion has the lowest form that any start reached. Other isomers weren't searched for, and may lie lower. Thresholds of attachment aren't checked against measurements."], "members": [{"member": "e⁻ + GaH2(hmds) → GaH2⁻ + hmds (X = H)", "ωB97M-V": 2.92, "PBE0-D3(BJ)": 2.85, "r²SCAN-D4": 2.76, "B2GP-PLYP-D3(BJ)": 3.21}, {"member": "e⁻ + GaMe2(hmds) → GaMe2⁻ + hmds (X = Me)", "ωB97M-V": 3.17, "PBE0-D3(BJ)": 3.12, "r²SCAN-D4": 3.01, "B2GP-PLYP-D3(BJ)": 3.38}, {"member": "e⁻ + GaCl2(hmds) → GaCl2⁻ + hmds (X = Cl)", "ωB97M-V": 0.83, "PBE0-D3(BJ)": 0.84, "r²SCAN-D4": 0.75, "B2GP-PLYP-D3(BJ)": 1.1}], "agreement": {"margin": 0.05, "all methods": {"on_each_member's_sign": {"agree": 3, "disagree": 0}, "on_each_pair's_order": {"agree": 3, "disagree": 0}}, "PBE0-D3(BJ) against ωB97M-V": {"on_each_member's_sign": {"agree": 3, "disagree": 0}, "on_each_pair's_order": {"agree": 3, "disagree": 0}, "mean_difference": -0.0367, "mean_absolute_difference_as_percent_of_the_mean_size": 1.9, "mean_absolute_difference_in_changes_between_members_as_percent_of_their_mean_size": 3.4}, "r²SCAN-D4 against ωB97M-V": {"on_each_member's_sign": {"agree": 3, "disagree": 0}, "on_each_pair's_order": {"agree": 3, "disagree": 0}, "mean_difference": -0.133, "mean_absolute_difference_as_percent_of_the_mean_size": 5.8, "mean_absolute_difference_in_changes_between_members_as_percent_of_their_mean_size": 3.4}, "B2GP-PLYP-D3(BJ) against ωB97M-V": {"on_each_member's_sign": {"agree": 3, "disagree": 0}, "on_each_pair's_order": {"agree": 3, "disagree": 0}, "mean_difference": 0.257, "mean_absolute_difference_as_percent_of_the_mean_size": 11.1, "mean_absolute_difference_in_changes_between_members_as_percent_of_their_mean_size": 3.4}}}]}